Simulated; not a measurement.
{"material": "amorphous Al₅₃Mg₄₇ oxynitride with 47% N", "family": "silicate glasses and oxynitrides", "design": {"base": "Al", "second": "Mg", "second_percent": 47, "third": null, "third_percent": 0, "fourth": null, "fourth_percent": 0, "nitrogen": 47}, "nominal_atomic_percent": {"Al": 26.18, "Mg": 23.22, "N": 23.78, "O": 26.82}, "method": "One cell of this glass, which learned potentials quenched from the melt and DFT then relaxed. One cell's values scatter about the glass's. Springs kept the hot anions from pairing. So fast a quench leaves more disorder than a real glass has, and the composition may really crystallise or unmix. VASP then calculated the cells in r²SCAN+rVV10 at one k-point, without spin. A cell counts as relaxed if no force is over 0.15 eV/Å. A learned potential proposes how the ions follow a strain or a field, and directions in which it slides are pinned. That can leave one cell's modulus a fifth too high. The moduli are Voigt's averages, an upper bound. Neighbours are counted within 1.32 times the cation's usual distance to its three nearest anions, and their means are over the cations. The mean bond length averages each kind of bond's median. The formation energy is from the elements' crystals and molecules, whose runs had their own cutoff and k-meshes, with no correction. The electrons' responses are plain r²SCAN's. The spectrum is of independent electrons on a finer mesh, with the empty bands raised by HSE06's shift. Tauc's line is fitted where α is 30,000 to 200,000 per cm, and no gap is given where it ends well below the cells' lowest transitions. The index is at 633 nm, from ε∞ in a finite field, with that spectrum's dispersion.", "check_against_measurements": {"summary": "Against measurements on dense films and bulk glasses of oxides and oxynitrides, this method's mean error, and its root-mean-square error in a change, were: density 1% low and 5% (45 cases); Young's modulus 18% low and 21% (29 cases); index 1% high and 3% (34 cases); dielectric constant κ 3% low and 37% (76 cases); Tauc gap 13% low and 23% (31 cases, and 1 with no value). Over amorphous materials of all sorts, they were 1% high and 2% for 50 bond lengths, and 1% high and 13% for 53 coordination numbers. No formation energy or thermal conductivity was compared.", "properties": {"density": {"bar": "met", "least_change_taken_as_resolved": "12%"}, "Young's modulus": {"bar": "missed, with an error in a change of 21% (23% among films), against a bar of 11% and 64% for predicting no change", "least_change_taken_as_resolved": "26%"}, "refractive index": {"bar": "missed, with an error in a change of 4.1% among films, against a bar of 3.5% and 19% for predicting no change", "least_change_taken_as_resolved": "7%"}, "dielectric constant κ": {"bar": "missed, with an error in a change of 37% (45% among films), against a bar of 15% and 90% for predicting no change", "least_change_taken_as_resolved": "57%"}, "Tauc gap": {"bar": "missed, with an error in a change of 23%, against a bar of 9% and 39% for predicting no change", "least_change_taken_as_resolved": "26%"}, "mean bond length": {"bar": "missed, with an error in a change of 2.7% among films, against a bar of 2% and 22% for predicting no change", "least_change_taken_as_resolved": "4%"}, "mean coordination number": {"bar": "missed, with an error in a change of 13% (15% among films), against a bar of 10% and 69% for predicting no change", "least_change_taken_as_resolved": "17%"}}}, "atoms_in_the_cell": {"Al": 25, "Mg": 23, "N": 23, "O": 26}, "density_g_per_cm3": 2.917, "youngs_modulus_gpa": 154.336, "mean_coordination": 4.167, "mean_bond_length_angstrom": 1.948, "formation_energy_ev_per_atom": -2.127, "static_dielectric_constant": 10.794, "refractive_index": 1.892, "tauc_gap_ev": 3.228, "bulk_modulus_gpa": 105.19, "shear_modulus_gpa": 61.466, "electronic_dielectric_constant": 3.457, "hse06_gap_between_levels_at_gamma_ev": 3.384, "failures": [], "structure_from_the_learned_potential": {"cubic_cell_side_angstrom": 10.418, "positions_angstrom": {"Al": [[9.884, 0.038, 10.196], [10.001, 10.349, 6.736], [4.71, 9.626, 6.837], [7.027, 1.527, 6.131], [5.391, 7.364, 5.034], [0.713, 7.446, 6.102], [6.266, 7.045, 7.514], [0.016, 2.78, 2.298], [6.399, 3.885, 8.036], [4.239, 1.518, 8.409], [3.187, 3.98, 9.037], [3.492, 7.025, 7.537], [2.946, 2.772, 4.438], [6.951, 1.565, 10.029], [8.649, 7.6, 6.881], [0.829, 5.238, 0.726], [5.258, 5.197, 3.015], [5.507, 8.141, 1.846], [1.426, 8.467, 0.962], [6.155, 3.271, 4.423], [1.085, 4.604, 4.779], [2.92, 0.22, 2.492], [8.66, 8.395, 1.739], [1.626, 2.244, 7.15], [8.45, 5.389, 2.339]], "Mg": [[1.739, 1.967, 0.115], [9.031, 2.096, 8.357], [1.99, 9.639, 8.313], [8.838, 4.418, 10.189], [5.033, 0.14, 4.086], [0.705, 5.038, 7.991], [6.48, 3.88, 1.029], [9.562, 7.388, 9.436], [7.997, 5.066, 5.215], [3.435, 6.114, 0.34], [2.53, 10.308, 5.495], [10.406, 0.057, 2.736], [3.396, 8.189, 3.429], [0.619, 7.093, 3.049], [6.892, 9.686, 8.636], [4.088, 4.368, 6.343], [5.0, 0.908, 1.124], [3.231, 3.538, 1.95], [8.404, 8.323, 4.361], [4.346, 9.086, 9.888], [6.647, 6.84, 10.102], [9.862, 2.432, 5.419], [7.857, 1.195, 2.85]], "N": [[7.814, 7.871, 8.468], [7.042, 4.487, 3.307], [9.78, 8.758, 5.893], [4.583, 9.706, 2.208], [2.765, 5.659, 8.53], [4.412, 8.951, 5.162], [10.014, 8.757, 0.492], [9.869, 4.346, 1.632], [4.426, 3.844, 4.067], [5.103, 6.977, 3.259], [4.668, 3.303, 8.168], [6.822, 3.41, 6.201], [3.212, 1.069, 4.072], [4.892, 8.232, 8.049], [2.175, 3.569, 5.933], [0.085, 1.335, 1.003], [7.536, 3.132, 9.307], [3.347, 0.378, 7.297], [9.019, 7.027, 2.938], [1.747, 6.675, 1.382], [1.656, 9.242, 2.728], [5.397, 0.595, 9.596], [7.183, 7.118, 5.773]], "O": [[2.077, 8.097, 6.997], [8.267, 0.484, 9.549], [4.706, 4.678, 1.359], [9.809, 4.332, 5.02], [2.2, 4.032, 0.286], [10.283, 5.591, 9.672], [6.246, 0.166, 6.888], [7.558, 5.504, 0.759], [0.857, 0.971, 6.051], [3.194, 1.624, 1.346], [1.609, 3.504, 3.276], [7.069, 8.343, 1.043], [6.563, 1.459, 4.356], [2.416, 9.241, 10.133], [0.143, 10.408, 8.459], [10.05, 6.473, 7.135], [9.638, 1.805, 3.555], [4.572, 6.275, 6.254], [8.543, 9.756, 2.943], [6.338, 5.593, 8.469], [2.446, 2.293, 8.785], [6.705, 1.894, 1.366], [0.132, 3.098, 7.737], [8.718, 1.187, 6.561], [4.834, 7.411, 0.369], [1.312, 6.401, 4.764]]}}, "structure_relaxed_by_dft": {"cubic_cell_side_angstrom": 10.392, "positions_angstrom": {"Al": [[9.856, 0.028, 10.181], [9.971, 10.328, 6.713], [4.698, 9.605, 6.818], [7.01, 1.517, 6.116], [5.378, 7.348, 5.015], [0.722, 7.444, 6.086], [6.261, 7.03, 7.486], [0.015, 2.773, 2.307], [6.394, 3.874, 8.014], [4.225, 1.513, 8.397], [3.18, 3.969, 9.018], [3.494, 7.013, 7.525], [2.935, 2.767, 4.429], [6.933, 1.55, 10.009], [8.633, 7.587, 6.858], [0.828, 5.219, 0.733], [5.254, 5.175, 2.999], [5.492, 8.116, 1.834], [1.421, 8.442, 0.963], [6.144, 3.26, 4.409], [1.086, 4.606, 4.76], [2.903, 0.211, 2.488], [8.634, 8.373, 1.728], [1.623, 2.235, 7.131], [8.429, 5.371, 2.33]], "Mg": [[1.725, 1.97, 0.113], [9.018, 2.061, 8.354], [1.977, 9.626, 8.293], [8.821, 4.403, 10.161], [5.022, 0.126, 4.063], [0.71, 5.023, 7.971], [6.462, 3.869, 0.999], [9.559, 7.367, 9.39], [7.964, 5.068, 5.185], [3.424, 6.095, 0.333], [2.527, 10.279, 5.473], [10.376, 0.061, 2.765], [3.377, 8.149, 3.414], [0.616, 7.094, 3.045], [6.862, 9.651, 8.62], [4.082, 4.359, 6.32], [4.983, 0.899, 1.128], [3.225, 3.517, 1.949], [8.378, 8.298, 4.346], [4.33, 9.07, 9.869], [6.632, 6.828, 10.067], [9.831, 2.454, 5.437], [7.842, 1.203, 2.848]], "N": [[7.8, 7.85, 8.443], [7.028, 4.466, 3.29], [9.76, 8.739, 5.863], [4.55, 9.663, 2.196], [2.757, 5.651, 8.518], [4.398, 8.926, 5.146], [9.99, 8.721, 0.486], [9.838, 4.332, 1.628], [4.416, 3.837, 4.063], [5.099, 6.956, 3.243], [4.662, 3.293, 8.152], [6.818, 3.396, 6.183], [3.208, 1.069, 4.058], [4.895, 8.217, 8.034], [2.162, 3.567, 5.922], [0.074, 1.33, 1.013], [7.516, 3.117, 9.291], [3.336, 0.381, 7.278], [8.996, 7.009, 2.928], [1.747, 6.656, 1.39], [1.634, 9.214, 2.732], [5.382, 0.592, 9.575], [7.169, 7.102, 5.751]], "O": [[2.082, 8.086, 6.989], [8.244, 0.47, 9.531], [4.69, 4.655, 1.344], [9.782, 4.348, 5.009], [2.188, 4.017, 0.289], [10.267, 5.573, 9.651], [6.236, 0.157, 6.869], [7.54, 5.493, 0.75], [0.857, 0.968, 6.034], [3.177, 1.609, 1.334], [1.602, 3.507, 3.266], [7.049, 8.335, 1.026], [6.539, 1.448, 4.344], [2.401, 9.22, 10.109], [0.135, 0.0, 8.439], [10.044, 6.477, 7.135], [9.611, 1.81, 3.572], [4.564, 6.262, 6.237], [8.512, 9.738, 2.933], [6.331, 5.579, 8.439], [2.431, 2.293, 8.76], [6.687, 1.887, 1.369], [0.118, 3.084, 7.709], [8.694, 1.182, 6.55], [4.818, 7.389, 0.359], [1.326, 6.398, 4.755]]}}, "run_times": ["melt and quench on the learned potential PET-MAD-S 1.6 (with VASP's single points, to correct its pressure), 6 runs (97 to 101 atoms): 6,075 to 8,421 s each on 4 vCPUs (AMD EPYC).", "r²SCAN+rVV10 relaxation in VASP, 6 runs (97 to 101 atoms): 258 to 775 s each on 16 vCPUs (AMD EPYC).", "r²SCAN response to a field in VASP, 4 runs (97 to 101 atoms): 527 to 867 s each on 16 vCPUs (AMD EPYC, Intel Xeon).", "r²SCAN+rVV10 force constants in VASP, 4 runs (97 to 101 atoms): 465 to 689 s each on 16 vCPUs (AMD EPYC, Intel Xeon).", "r²SCAN+rVV10 elastic constants in VASP, 6 runs (97 to 101 atoms): 676 to 956 s each on 16 vCPUs (AMD EPYC, Intel Xeon).", "HSE06 levels in VASP, 4 runs (97 to 101 atoms): 112 to 142 s each on 16 vCPUs (AMD EPYC, Intel Xeon).", "r²SCAN optical spectrum in VASP, 4 runs (97 to 101 atoms): 405 to 451 s each on 16 vCPUs (AMD EPYC)."]}